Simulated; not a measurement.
{"film": "RuSi", "face": "CsCl-type RuSi(110)", "precursor": "RuH2(PF3)4", "co_reactants": ["SiH3Cl"], "about": "A calculated cycle of thermal atomic layer deposition (ALD), in growth on one face of the film itself, so it says nothing of nucleation on another material. Its values are calculated, and use a measurement only where they say so. The precursor and the process may never have been tried, and volatility wasn't calculated. * marks an adsorbed species, (g) a gas and (s) a solid. Formulas show which atoms are joined, and no multiple bonds.", "caveat": "In rev-vdW-DF2's tests of this slab with Cl, CO and an adatom, a finer k-mesh than the energies' moved an energy of adsorption by up to 0.03 eV (1.5%), a wider cell (where the site was the same) by 0.02 eV (1.1%), and more held layers by 0.04 eV (2.2%), where the percentages are of those energies' mean size. The film is taken to be this form of the crystal, though it may grow in another, or be amorphous.", "series": ["Thermal ALD on CsCl-type RuSi(110) with SiH3Cl, in which the metal's precursor changes", "Thermal ALD on CsCl-type RuSi(110) from RuH2(PF3)4, in which the co-reactant changes", "Thermal ALD from RuH2(PF3)4 and SiH3Cl, in which the film or its face changes"], "conditions": "RuH2(PF3)4 at 10 Pa for 2 s, then SiH3Cl at 100 Pa for 10 s, each followed by 5 s in vacuum.", "method": {"slab": "The slab was cut from the crystal at rev-vdW-DF2's lattice (a = 2.931 Å), and is 6.3 Å thick, with its lowest 50% of atoms held and Ru and Si outermost. In rev-vdW-DF2 it had the lowest surface energy of 8 endings of 5 low-index faces that aren't polar, each in its smallest cell, at chemical potentials midway between those of the film's equilibria with its two neighbouring solids.", "dft": "Plane-wave PAW DFT in our DFT code. Each adsorbed fragment and each step was calculated alone on a slab about 11 to 14 Å wide. Learned potentials proposed poses and paths, and rev-vdW-DF2 gave the structures and the adsorbates' harmonic vibrations. r²SCAN+rVV10, optB88-vdW and RPBE are single points on those. optB88-vdW is close kin to rev-vdW-DF2, so their agreement shows little. RPBE has no dispersion, and can leave a molecule unbound on those structures, which acts as a false barrier to its landing, so its kinetics means little for bulky precursors.", "network": "The steps were listed by rule: the loss of each ligand, the scissions of small fragments, chosen transfers of H and of ligands, and the ways to volatile products. A step outside that list may be faster. A metal complex or silane that any of our cycles doses is taken only in the pose in which it lands, even where a step makes it on the face. Some have a form that is lower by 0.2 to about 2 eV, so such a step can be far too slow.", "rates": "Harmonic transition-state theory, on the adsorbates' own modes less a saddle's lowest, with those under 50 cm⁻¹ raised to that, and ideal gases with their full entropy. There's no tunnelling, and equivalent paths count once. Diffusion and a molecule's landing in its adsorbed state are assumed to have no barrier. An atom joins or leaves a solid, with no barrier, as a bare adatom. On a flat face a lone one usually lies well above the solid, so the last ligand may leave more easily at a real step or island. A metal atom can also do so with one of the face's O, as at a kink, and in a further run with one halogen. Either can give etching, which may or may not be real. Where DFT's layers of a compound film's own elements, or of Al or Zn, gather into islands, atoms also pass straight between those and the solids, which can speed etching as well as growth, though a step's values are a lone adatom's. Other atoms first have to leave theirs.", "simulation": "Our own mean-field rate equations, with 15 sites a nm² and nothing fitted to measurements, ran from the clean face for up to 100 cycles. Residues can go on building up for thousands, so even a growth that isn't marked as still changing may later fall, or stop. By-products never return, one with a metal, Si or B but no C or H leaves no faster than its vapour pressure in that functional allows (where it isn't also a reactant, and the calculated solids and 100 Pa of O2 can make it up; RPBE's is often many powers of ten above the others', and can give false etching), and the face keeps its structure. In a cycle, residues stay on top and block the face, and a solid that their chemical potentials favour is only noted. The precursor was also run by itself, on the steps that all its cycles on this face share, and once more with its metal's carbides, nitrides, oxides and phosphides free to grow and one atomic layer of the film within reach. Any carbon of its own can also become graphite, with no barrier, in a third such run, and in no other. In those three its own O, and its N except on a nitride, are crowded as its other fragments are. No other solid has a surface of its own, so the model can miss the growth of an oxide that ends a real window. The cycles ended sooner only where they repeated exactly, or were very slow to integrate. Any others are marked as still changing if their deposit varied by over 5% plus 0.005 atoms a nm² in the last 30, unless they swing. A swing's mean can depend on the time steps. The metal and each calculated compound of the film's two elements can grow, with no barrier to nucleation or to mixing, though a bare metal atom reaches a compound only through its pure solid, and one atomic layer of the earlier film can react in each cycle, or in the whole of a reactant's run by itself. Many windows rest on that depth. Si or B that nothing takes up stays adsorbed, so its dose limits itself by assumption. Bare foreign adatoms that are under 1e-20 a site name no solid, unless the face also holds islands of them, or bare carbon chains. A gas whose solids weren't calculated is assumed to have another halide's vapour pressure: RuCl3 takes RuI3's and RuF3 takes RhF3's. In rev-vdW-DF2 at 300 °C, 37 pairs of one metal's like chlorides, bromides and iodides, of which at least one was under 100 Pa, differed by a mean 0.8 powers of ten (6% of the free energy of vaporisation), and Mo's and Rh's fluorides by up to 4.", "crowding": "A fragment's binding weakens as in DFT's layers of it, or of one with the same two or more atoms other than H, and steeply beyond the densest, which a small cell can make too sharp for a large ligand. Any other, and NH3, is raised by the layer's spreading pressure times its van der Waals footprint, and if it's volatile by at most its binding. Any attraction in DFT's layers is left out, unless single atoms gather into islands. A gas with a calculated vapour pressure counts as volatile above 1e-4 Pa, a sharp switch that can itself start or stop the growth. Only this cycle's own layers lend their curves, so another cycle on this face may crowd the same fragment differently. A molecule that may lie on top of the layer takes almost no room, so one that evaporates slowly can pile up past a layer. A metal complex's saddle is raised as its reactants are, and any other by the mean of its two sides. There are no hydrogen bonds between unlike species, so NH3 and H2O are hindered too much. In 5678 of our rev-vdW-DF2 calculations of a fragment or a saddle in a layer of another, made after this rule was chosen, the mean rise was 0.52 eV, and 0.80 eV by this rule, whose mean error was 0.50 eV (77% of the rises' mean size). 40% of those layers were of O, CO, Cl or F, and 75% on pure metals. A full layer can jam, since a step's products need their whole size in it, which can give a false lack of growth. Growth can be very sensitive to those sizes: making one residue 7% smaller cut one cycle's a hundredfold, and giving fragments that differ only in H their own sizes, in place of one, moved some onsets by over 200 K, in several functionals alike. The model also assumes that H crowds only H, that bare metal atoms crowd only each other, that a co-reactant's own O, N, halogen, Si, B, Al or Zn species crowd only each other (but for O beside a halide or oxide precursor), and that all the rest crowd each other. In DFT's layers those groups do crowd each other. The assumption stands in for a real layer's defects and for reactions on top of it, so the groups' amounts can add up to more than a real face holds. One further run has a single group."}, "checks_against_measurements": ["This model missed our pass mark against published processes (70% of each outcome right, and temperatures within 50 K, better than guessing their median and 75% in order). So did an earlier version, whose cases guided its changes. It ran at its own doses, on flat faces, and is fitted to no case, but wasn't built blind to any. Growth counted, self-limited or not, at any temperature that the paper tried, unless one foreign solid stayed favoured. The figures are rev-vdW-DF2's. Its new cases are too few for a pass. Of 6 processes that grew the metal, it grew it in 3, but all of those are just old cases with one more dose. In 6 that grew an oxide or a nitride, it grew no metal, but nothing else either. For 7 precursors, its temperatures of decomposition were a mean 219 K from the published ones (42% of the absolute temperature; +162 K with its sign), or 120 K (23%; +40 K) if their carbon can become graphite, against 85 K for guessing their median. Many of the published ones are only upper bounds, and one is disputed. On the old cases, which are no test of the changes, it grew the metal in 19 of the 24 that did (RPBE in 4, and rev-vdW-DF2 in 2 if every adsorbate crowds every other), and wrongly in 3 of the 11 that didn't. It was off by 78 K (16%; +58 K) in 18 lowest reported temperatures of growth, against 47 K for guessing, and by 267 K (50%; +255 K) in 8 of decomposition, or 126 K (24%; +37 K) with graphite, against 86 K. Temperatures outside 50 to 650 °C count as those ends, and without graphite 9 of the 15 precursors didn't decompose below 650 °C. Most of the processes that grew the metal burn the ligands of Ru, Rh or Ir, and none confirms the model's growth from a chloride, or of a silicide or an aluminide.", "Against the tabulated enthalpies of 26 whole reactions of 12 precursors (halides, carbonyls and RuO₄), for each molecule of precursor, the mean absolute error was 1.57 eV (47% of the mean size) in rev-vdW-DF2, 1.59 (47%) in r²SCAN+rVV10, 1.94 (57%) in optB88-vdW and 1.76 (52%) in RPBE. Every one was too far uphill in every method, so the methods' spread doesn't show this error. VASP repeated three of them in all but RPBE, and was a further 0.05 to 0.36 eV uphill (2% to 13% of the error). In rev-vdW-DF2, 93 differences between them of over 0.3 eV (5.1 on average) were 15% off, and 95% had the right sign. So rev-vdW-DF2 missed our pass mark (0.5 eV and 15%). For 3 that burn two precursors' ligands, the mean absolute error was 5.53 eV (8.9% of the mean size) in rev-vdW-DF2, 4.46 (7.1%) in r²SCAN+rVV10, 5.67 (9.1%) in optB88-vdW and 4.88 (7.8%) in RPBE. So rev-vdW-DF2 missed our pass mark (the same).", "Against 15 barriers of small molecules on Ru, Rh, Ir and NiAl, derived from measurements (three are those of functionals that match molecular beams, one of them RPBE), the mean absolute error was 0.41 eV (46% of the mean size) in rev-vdW-DF2, 0.50 (55%) in r²SCAN+rVV10, 0.35 (39%) in optB88-vdW and 0.16 (18%) in RPBE. On average rev-vdW-DF2 put the 7 from the gas 0.56 eV (77%) too low, the 5 splittings on the surface 0.29 eV (31%) too low and the 3 recombinations 0.28 eV (22%) too high. In rev-vdW-DF2, 29 differences between them of over 0.2 eV (0.87 on average) were 58% off, and 86% had the right sign. So rev-vdW-DF2 missed our pass mark (0.2 eV and 25%, with differences under 50% off and 85% right in sign). RPBE met it. Trends between faces are barely tested. No measured case had a halogen, a precursor or a large ligand, or was on Mo or a silicide.", "Against 9 binding energies of H, O and small molecules on Ru, Rh and Ir, derived from measurements, the mean absolute error was 0.33 eV (29% of the mean size) in rev-vdW-DF2, 0.49 (43%) in r²SCAN+rVV10, 0.33 (29%) in optB88-vdW and 0.29 (25%) in RPBE. In rev-vdW-DF2, all of them were too strong. RPBE's error is mostly that of NH₃ and two alkanes, which it binds too weakly or not at all. In rev-vdW-DF2, 7 differences between them of over 0.2 eV (0.61 on average) were 25% off, and 100% had the right sign. So rev-vdW-DF2 missed our pass mark (0.2 eV and 25%, with differences under 50% off and 85% right in sign). Trends between faces are barely tested. No measured case had a halogen, a precursor or a large ligand, or was on Mo or a compound."], "this_network": {"fragments": 67, "steps": {"with a saddle": 81, "with no saddle on their lowest proposed path": 3, "with an estimated top": 6, "dropped, since a fragment of theirs falls apart by itself": 2}, "layers": 11}, "how_steps_are_given": "Each functional's list is the reaction energy and the barrier (electronic, in eV), and log10 of the rate constant per second at 200, 300 and 400 °C. All are for the bare face, and count from reactants that lie apart, so crowding changes them. A rate is the constant times each reactant's coverage, and a landing's is for one site at its dose's pressure. The bonds and the prefactor are rev-vdW-DF2's, and the prefactor goes with the electronic barrier at 300 °C. The lists of fastest steps rank only scissions, chosen transfers and desorption, and not additions or most other reverse steps, which may be faster.", "cycle": {"simulation": "rev-vdW-DF2's at 150 °C", "outcome": "unlimited growth, off the film's composition, with solid RuP favoured", "its last cycle's balance for each Ru atom, to two figures, without traces but with side reactions, which an endless supply of gas can make huge": "0.99 RuH2(PF3)4(g) → Ru(s) + 4 PF3(g) + 1.1 H2(g)", "route": "One closed route along that cycle's net flows, for one unit of Ru. Others run beside it, so its net reaction needn't be the balance. On balance this route takes up no SiH3Cl.", "net": {"reaction": "RuH2(PF3)4(g) → Ru(s) + 4 PF3(g) + H2(g)", "electronic energy, and free energy at 200, 300 and 400 °C with each gas at 1 bar, in eV": {"rev-vdW-DF2": [2.13, -1.07, -1.68, -2.27], "r²SCAN+rVV10": [3.19, -0.01, -0.61, -1.21], "optB88-vdW": [2.1, -1.1, -1.7, -2.29], "RPBE": [1.66, -1.54, -2.14, -2.73]}, "agreement": "The functionals agree on the sign at 300 °C, where they differ by up to 1.53 eV, or 100% of its mean size.", "by_other_methods": {"about": "Enthalpy at 298 K, partly from measurement. The gases and the solid's free atoms are in each method, in Gaussians, with rev-vdW-DF2's vibrations. The atoms condense by their elements' measured enthalpies of sublimation (CRC Handbook, 2000), and a compound forms from its elements in rev-vdW-DF2. It has no spin–orbit coupling, whose lowering of a heavy atom would put deposition further downhill. No rate or simulation uses it. Against the tabulated enthalpies of 12 reductions of gaseous halides and oxides by H₂, the mean absolute error was 0.46 eV (20% of the mean size) in ωB97M-V, 0.55 (23%) in ωB97M(2) and 0.35 (15%) in CCSD(T). So ωB97M-V missed our pass mark (0.5 eV and 15%). On the 26 reactions by which the slabs' methods were checked, the mean absolute error was 0.72 eV (21% of the mean size) in ωB97M-V, 0.85 (25%) in ωB97M(2) and 0.32 (9.4%) in CCSD(T). On the 3 that burn ligands, the mean absolute error was 1.68 eV (2.7% of the mean size) in ωB97M-V, 1.68 (2.7%) in ωB97M(2) and 0.32 (2.1%) in CCSD(T) (on the 1 that gave a value). No scored case had Rh or Ir.", "enthalpy_at_25_°C_eV": {"CCSD(T)": 2.31, "ωB97M-V": 1.9, "ωB97M(2)": 2.57}}}, "doses": [{"dose": "RuH2(PF3)4", "sum": "RuH2(PF3)4(g) → Ru(PF3)2* + 2 PF3(g) + H2(g)", "steps": [{"step": "RuH2(PF3)4(g) → RuH2(PF3)4*", "rev-vdW-DF2": [-0.84, 0.0, 3.6, 3.5, 3.5], "r²SCAN+rVV10": [-1.14, 0.0, 3.6, 3.5, 3.5], "optB88-vdW": [-0.97, 0.0, 3.6, 3.5, 3.5], "RPBE": [0.96, 0.96, -12.5, -10.6, -9.2]}, {"step": "RuH2(PF3)4* → RuH2(PF3)3* + PF3*", "rev-vdW-DF2": [-2.18, 0.16, 11.4, 11.7, 11.9], "r²SCAN+rVV10": [-2.22, 0.23, 10.7, 11.1, 11.4], "optB88-vdW": [-2.11, 0.16, 11.4, 11.7, 11.9], "RPBE": [-2.24, 0.25, 10.4, 10.9, 11.2], "bonds_at_the_saddle": "Ru–P 2.96 Å", "log10_prefactor": 13.1}, {"step": "RuH2(PF3)3* → RuH(PF3)3* + H*", "rev-vdW-DF2": [-0.28, 0.36, 9.7, 10.3, 10.8], "r²SCAN+rVV10": [-0.41, 0.3, 10.3, 10.8, 11.2], "optB88-vdW": [-0.23, 0.41, 9.1, 9.9, 10.4], "RPBE": [-0.09, 0.48, 8.3, 9.2, 9.8], "bonds_at_the_saddle": "Ru–H 2.24 Å", "log10_prefactor": 13.4}, {"step": "RuH(PF3)3* → RuH(PF3)2* + PF3*", "rev-vdW-DF2": [-0.08, 0.85, 3.4, 5.0, 6.1], "r²SCAN+rVV10": [-0.06, 0.99, 1.9, 3.7, 5.0], "optB88-vdW": [-0.04, 0.82, 3.7, 5.3, 6.3], "RPBE": [-0.16, 0.93, 2.6, 4.3, 5.5], "bonds_at_the_saddle": "Ru–P 2.47 Å", "log10_prefactor": 12.5}, {"step": "RuH(PF3)2* → Ru(PF3)2* + H*", "rev-vdW-DF2": [0.27, 0.59, 7.4, 8.4, 9.2], "r²SCAN+rVV10": [0.31, 0.66, 6.6, 7.8, 8.6], "optB88-vdW": [0.25, 0.61, 7.2, 8.3, 9.0], "RPBE": [0.31, 0.62, 7.1, 8.2, 8.9], "bonds_at_the_saddle": "Ru–H 2.87 Å", "log10_prefactor": 13.6}, {"step": "PF3* → PF3(g)", "times": "2", "rev-vdW-DF2": [1.55, 1.55, 1.0, 3.7, 5.5], "r²SCAN+rVV10": [1.89, 1.89, -2.5, 0.8, 3.1], "optB88-vdW": [1.53, 1.53, 1.3, 3.9, 5.7], "RPBE": [0.98, 0.98, 7.2, 8.8, 9.9], "log10_prefactor": 17.4}, {"step": "2 H* → H2*", "rev-vdW-DF2": [0.1, 0.2, 10.9, 11.2, 11.5], "r²SCAN+rVV10": [0.07, 0.17, 11.2, 11.5, 11.7], "optB88-vdW": [0.12, 0.24, 10.4, 10.8, 11.2], "RPBE": [0.05, 0.16, 11.3, 11.6, 11.8], "bonds_at_the_saddle": "H–H 1.32 Å", "log10_prefactor": 12.9}, {"step": "H2* → H2(g)", "rev-vdW-DF2": [0.35, 0.35, 11.5, 12.1, 12.4], "r²SCAN+rVV10": [0.48, 0.48, 10.1, 10.9, 11.4], "optB88-vdW": [0.26, 0.26, 12.5, 12.8, 13.1], "RPBE": [0.13, 0.13, 13.0, 13.1, 13.1], "log10_prefactor": 15.1}]}, {"dose": "SiH3Cl", "sum": "Ru(PF3)2* → Ru(s) + 2 PF3(g)", "steps": [{"step": "Ru(PF3)2* → Ru(PF3)* + PF3*", "rev-vdW-DF2": [0.31, -0.7, 1.7, 3.3], "r²SCAN+rVV10": [0.34, 1.45, -2.7, 0.0, 1.9], "optB88-vdW": [0.34, -0.4, 1.9, 3.5], "RPBE": [0.26, 1.26, -0.6, 1.8, 3.4], "bonds_at_the_saddle": "Ru–F 3.44 Å", "log10_prefactor": 12.8}, {"step": "Ru(PF3)* → Ru* + PF3*", "rev-vdW-DF2": [0.12, 1.0, 1.3, 3.2, 4.5], "r²SCAN+rVV10": [-0.06, 0.88, 2.6, 4.2, 5.4], "optB88-vdW": [0.14, 0.91, 2.2, 3.9, 5.1], "RPBE": [0.18, 1.32, -2.2, 0.3, 2.0], "bonds_at_the_saddle": "Ru–P 3.15 Å", "log10_prefactor": 11.9}, {"step": "PF3* → PF3(g)", "times": "2", "values": "as above"}, {"step": "Ru* → Ru(s)", "reaction_energy_eV": {"rev-vdW-DF2": -1.86, "r²SCAN+rVV10": -1.65, "optB88-vdW": -1.77, "RPBE": -1.63}}]}]}, "competing_reactions": {"fastest_steps_of_each_reactant_and_ligand": {"RuH2(PF3)4*": [{"step": "RuH2(PF3)4* → RuH2(PF3)3* + PF3*", "values": "as above"}, {"step": "RuH2(PF3)4* → RuH2(PF3)4(g)", "rev-vdW-DF2": [0.84, 0.84, 10.0, 11.5, 12.5], "r²SCAN+rVV10": [1.14, 1.14, 6.7, 8.8, 10.2], "optB88-vdW": [0.97, 0.97, 8.6, 10.3, 11.5], "RPBE": [-0.96, 0.0, 13.0, 13.1, 13.1], "log10_prefactor": 18.8}, {"step": "RuH2(PF3)4* → RuH(PF3)4* + H*", "rev-vdW-DF2": [-0.16, 0.25, 10.2, 10.6, 11.0], "r²SCAN+rVV10": [-0.18, 0.26, 10.0, 10.5, 10.9], "optB88-vdW": [-0.15, 0.28, 9.8, 10.4, 10.7], "RPBE": [-0.06, 0.34, 9.1, 9.8, 10.2], "bonds_at_the_saddle": "Ru–H 2.68 Å", "log10_prefactor": 12.8}], "SiH3Cl*": [{"step": "SiH3Cl* → SiH2Cl* + H*, with no saddle by assumption", "note": "Many starts of SiH3Cl* fell apart as they relaxed on the learned potential PET-MAD, so the simulation lets it split and rejoin with no saddle, beside any path that has one. DFT didn't test that.", "reaction_energy_eV": {"rev-vdW-DF2": -0.01, "r²SCAN+rVV10": 0.03, "optB88-vdW": -0.04, "RPBE": 0.01}}, {"step": "SiH3Cl* → SiH2Cl* + H*", "rev-vdW-DF2": [-0.01, 0.33, 10.4, 10.9, 11.3], "r²SCAN+rVV10": [0.03, 0.42, 9.4, 10.1, 10.7], "optB88-vdW": [-0.04, 0.33, 10.4, 10.9, 11.3], "RPBE": [0.01, 0.38, 9.9, 10.5, 11.0], "bonds_at_the_saddle": "Si–H 3.26 Å", "log10_prefactor": 13.9}, {"step": "SiH3Cl* → SiH3* + Cl*", "rev-vdW-DF2": [0.34, 0.8, 4.7, 6.1, 7.1], "r²SCAN+rVV10": [0.43, 0.87, 3.9, 5.5, 6.6], "optB88-vdW": [0.29, 0.83, 4.3, 5.8, 6.9], "RPBE": [0.48, 1.01, 2.4, 4.2, 5.5], "bonds_at_the_saddle": "Si–Cl 2.86 Å", "log10_prefactor": 13.1}, {"step": "SiH3Cl* → SiH3Cl(g)", "rev-vdW-DF2": [1.68, 1.68, -1.1, 1.9, 4.0], "r²SCAN+rVV10": [1.9, 1.9, -3.4, 0.0, 2.4], "optB88-vdW": [1.5, 1.5, 0.9, 3.6, 5.4], "RPBE": [0.93, 0.93, 6.9, 8.5, 9.7], "log10_prefactor": 16.7}], "PF3*": [{"step": "PF3* → PF3(g)", "values": "as above"}, {"step": "PF3* → PF2* + F*", "rev-vdW-DF2": [0.01, 1.15, 0.7, 2.8, 4.3], "r²SCAN+rVV10": [0.16, 1.37, -1.5, 1.0, 2.7], "optB88-vdW": [-0.08, 1.08, 1.5, 3.5, 4.9], "RPBE": [0.04, 1.24, -0.2, 2.1, 3.7], "log10_prefactor": 13.0}]}, "the_precursor_alone": {"about": "One dose and purge of the precursor on the clean face at 400 °C, in rev-vdW-DF2's simulation.", "gases_given_off_less_taken_up_per_nm2": {"PF3(g)": 390, "RuH2(PF3)4(g)": -99, "H2(g)": 98, "SiHF3(g)": 2.1, "SiF4(g)": 2.1, "SiF2(g)": 0.015}, "left_on_each_nm2": {"P*": 4.8}, "one_of_its_routes": "RuH2(PF3)4(g) → Ru(s) + 4 PF3(g) + H2(g)", "steps": [{"step": "RuH2(PF3)4(g) → RuH2(PF3)4*", "values": "as above"}, {"step": "RuH2(PF3)4* → RuH2(PF3)3* + PF3*", "values": "as above"}, {"step": "RuH2(PF3)3* → RuH(PF3)3* + H*", "values": "as above"}, {"step": "RuH(PF3)3* → Ru(PF3)3* + H*", "rev-vdW-DF2": [0.12, 3.3, 5.2, 6.5], "r²SCAN+rVV10": [0.11, 1.09, 3.0, 4.9, 6.3], "optB88-vdW": [0.12, 1.08, 3.1, 5.0, 6.4], "RPBE": [0.11, 1.0, 4.0, 5.7, 7.0], "bonds_at_the_saddle": "Ru–H 4.34 Å", "log10_prefactor": 14.5}, {"step": "Ru(PF3)3* → Ru(PF3)2* + PF3*", "rev-vdW-DF2": [0.07, 0.92, 2.8, 4.5, 5.7], "r²SCAN+rVV10": [0.14, 1.13, 0.6, 2.7, 4.1], "optB88-vdW": [0.09, 0.87, 3.3, 4.9, 6.1], "RPBE": [0.04, 1.04, 1.5, 3.4, 4.8], "bonds_at_the_saddle": "Ru–P 2.49 Å", "log10_prefactor": 12.6}, {"step": "Ru(PF3)2* → Ru(PF3)* + PF3*", "values": "as above"}, {"step": "Ru(PF3)* → Ru* + PF3*", "values": "as above"}, {"step": "PF3* → PF3(g)", "times": "4", "values": "as above"}, {"step": "2 H* → H2*", "values": "as above"}, {"step": "H2* → H2(g)", "values": "as above"}, {"step": "Ru* → Ru(s)", "values": "as above"}]}, "by_thermodynamics": {"about": "Each reactant's most favourable overall reaction by itself or with the film, whatever its rate, among the calculated solids and this network's gases, by rev-vdW-DF2's free energy at 300 °C.", "RuH2(PF3)4": {"reaction": "3 RuSi(s) + RuH2(PF3)4(g) → 4 RuP(s) + 3 SiF4(g) + H2(g)", "electronic energy, and free energy at 200, 300 and 400 °C with each gas at 1 bar, in eV": {"rev-vdW-DF2": [-8.79, -10.88, -11.28, -11.67], "r²SCAN+rVV10": [-8.93, -11.02, -11.42, -11.82], "optB88-vdW": [-9.21, -11.3, -11.7, -12.09], "RPBE": [-8.19, -10.28, -10.68, -11.07]}, "agreement": "The functionals agree on the sign at 300 °C, where they differ by up to 1.02 eV, or 9% of its mean size."}, "SiH3Cl": {"reaction": "3/2 RuSi(s) + SiH3Cl(g) → 3/4 Ru2Si3(s) + 1/4 SiCl4(g) + 3/2 H2(g)", "electronic energy, and free energy at 200, 300 and 400 °C with each gas at 1 bar, in eV": {"rev-vdW-DF2": [-0.65, -0.96, -1.01, -1.07], "r²SCAN+rVV10": [-0.55, -0.85, -0.91, -0.97], "optB88-vdW": [-0.64, -0.95, -1.0], "RPBE": [-0.43, -0.73, -0.79, -0.85]}}}, "decomposition_in_the_gas": {"method": "Single points in Gaussian bases in our DFT code, on PBE0-D3(BJ) structures, for the single steps that a search with the learned potential OrbMol-v2 found likeliest. Saddles have transition-state theory's rates, and bonds that break without one a ceiling, from rejoining at every collision. The rates are for 10 Pa of the vapour in 100 Pa of N2, and are forward ones alone, so less is lost where the products rejoin. Surfaces, chains and routes of several steps aren't counted, and can be far faster. Against 5 measured rates of silanes' and aluminium alkyls' eliminations at high pressure, the rates were off by a mean factor of 18.1 in ωB97M-V, 19.8 in PBE0-D3(BJ) and 86.0 in r²SCAN-D4. As free-energy barriers, in ωB97M-V, 8 differences between them of over 0.2 eV (0.68 on average) were 29% off, and 100% had the right sign. So ωB97M-V missed our pass mark (tenfold, with differences under 50% off and 85% right in sign). No transition metal's rate was checked, nor the slowing at low pressure. These rates aren't in the simulation.", "RuH2(PF3)4": {"fastest_at_400_°C": "RuH2(PF3)4 → RuH2(PF3)3 + PF3", "log10 of a ceiling on the calculated channels' forward rate per second at 200, 300 and 400 °C": {"ωB97M-V": [-0.7, 2.8, 5.2], "PBE0-D3(BJ)": [-0.5, 2.6, 4.9], "r²SCAN-D4": [-0.1, 2.9, 5.0], "ωB97M(2)": [-1.4, 1.9, 4.3], "CCSD(T)": [-1.1, 2.2, 4.7]}}, "SiH3Cl": {"fastest_at_400_°C": "SiH3Cl → SiHCl + H2", "log10 of the calculated channels' forward rate per second at 200, 300 and 400 °C": {"ωB97M-V": [-16.1, -11.2, -7.7], "PBE0-D3(BJ)": [-14.9, -10.2, -6.9], "r²SCAN-D4": [-14.4, -9.8, -6.6], "ωB97M(2)": [-17.2, -12.1, -8.5], "CCSD(T)": [-16.5, -11.5, -8.0]}}}}, "simulated_growth": {"about": "Simulated every 25 °C. Growth is the metal's atoms a nm² in the last cycle, and counts from 0.15. It's unlimited, as in chemical vapour deposition, if it's over 30 or if a dose of the precursor by itself still deposits over a quarter as much after 200 to 1,900 s of it, on the shared steps, which lack any traps or routes that this cycle's add. That deposit may then still be changing, by tenfold or more. What one reactant deposits otherwise is named at about that share, and etching is a net loss of the metal. Such rates assume an endless supply of gas. Self-limited growth needn't be saturated, since the cycle may clear the residues that stop a reactant by itself. A window is where growth is self-limited, the metal's share of the deposit is within 9 at.% of the film's, the precursor doesn't go on depositing with its residues, and no foreign solid is named. One is named only if it's favoured at the end of every dose (in unlimited growth, of the precursor's), among the elements and the incomplete set of compounds, nearly all binary, that were calculated. The face also has to hold over one atom a nm² of each of its foreign elements, even if only in whole ligands, so a solid may be favoured within a window too. Of several, the one that gains most for each of its atoms is named, though another may be more stable. All four functionals put every checked deposition from a halide, a carbonyl or RuO4 too far uphill, by about half of its enthalpy's mean size, so a lack of growth, or etching, may be false even where they agree.", "doubt": "Any metal from the precursor by itself grows at this compound face's rates, though it would soon cover the face, so such growth may be false. Growth counts as self-limited at 575 °C in rev-vdW-DF2, though it's unlimited at a lower temperature. Only thresholds tell the two apart, so it may still rise in step with the dose. Near or below the simulated amounts of SiCl*, DFT's layers rebuild the face or react, so their saturation is unsure, and a real face may go on reacting.", "rev-vdW-DF2": {"outcomes": {"50 to 125 °C": "no growth of RuSi, with solid RuP favoured", "150 to 250 °C": "unlimited growth, off the film's composition, with solid RuP favoured", "275 °C": "unlimited growth, off the film's composition, with solid RuP favoured; the precursor by itself deposits more if its residues can form Ru2P", "350 °C": "unlimited growth, off the film's composition, with solid SiP favoured; the precursor by itself deposits more if its residues can form Ru2P", "375 to 550 °C": "unlimited growth, off the film's composition; the precursor by itself deposits more if its residues can form Ru2P", "575 °C": "self-limited growth, off the film's composition; the precursor by itself deposits more if its residues can form Ru2P", "600 to 650 °C": "unlimited growth, off the film's composition; the precursor by itself deposits more if its residues can form Ru2P"}, "°C": [100, 200, 250, 300, 350, 400], "Ru in a cycle": [0.27, 0.27], "Si in a cycle": [0, 0, 0, 0.013, 0.41], "Ru from the precursor alone": [0, 0.11, 0.11], "the same if its residues can form solids": [0, 1.2, 4.0, 11, 20], "still_changing_in_the_last_cycle": "175 to 650 °C", "at_125_°C_where_the_cycles_give_no_growth": {"most_limiting_step": "RuH(PF3)2* → RuH(PF3)* + PF3*, in the dose and purge of SiH3Cl. Its barrier on the bare face is 0.99 eV. Made ten times faster both ways, it raises the growth a few cycles later from 0.05 to 0.38, the most of 14 tried that pile up no residue. Over the last 20 of 200 more cycles the mean growth is 0.28 with that haste, and 0.049 without."}}, "r²SCAN+rVV10": {"°C": [100, 200, 250, 300, 350, 400], "Ru in a cycle": [0, 0], "Si in a cycle": [0, 0, 0, 0, 0, 0.037, 1.5], "Ru from the precursor alone": [0, 0, 0.91], "the same if its residues can form solids": [0, 0], "still_changing_in_the_last_cycle": "225 to 650 °C", "at_200_°C_where_the_cycles_give_no_growth": {"most_limiting_step": "RuH(PF3)2* → RuH(PF3)* + PF3*, in the dose and purge of SiH3Cl. Its barrier on the bare face is 1.15 eV. Made ten times faster both ways, it raises the growth a few cycles later from 0.13 to 0.43, the most of 20 tried that pile up no residue. Over the last 20 of 200 more cycles the mean growth is 0.35 with that haste, and 0.13 without."}}, "optB88-vdW": {"°C": [100, 200, 250, 300, 350, 400], "Ru in a cycle": [0.39, 0.38], "Si in a cycle": [0, 0, 0.59], "Ru from the precursor alone": [0], "the same if its residues can form solids": [0, 0.44, 1.5, 4.5, 13], "still_changing_in_the_last_cycle": "175 to 650 °C", "at_125_°C_where_the_cycles_give_no_growth": {"most_limiting_step": "Ru(PF3)2* → Ru(PF3)* + PF3*, in the dose and purge of SiH3Cl. Made ten times faster both ways, it raises the growth a few cycles later from 0.073 to 0.4, the most of 15 tried that pile up no residue. Over the last 20 of 200 more cycles the mean growth is 0.33 with that haste, and 0.072 without."}}, "RPBE": {"outcomes": {"50 to 650 °C": "no growth of RuSi"}, "°C": [100, 200, 250, 300, 350, 400], "Ru in a cycle": [0, 0, 0, 0, 0, 0, 0], "Si in a cycle": [0, 0, 0, 0, 0, 0, 0], "Ru from the precursor alone": [0, 0, 0, 0, 0, 0, 0], "at_400_°C_where_the_cycles_give_no_growth": {"left_on_each_nm2": {"Si*": 14}}}}, "one_simulated_cycle": {"about": "Only the largest amounts are given.", "doses": [{"dose": "RuH2(PF3)4", "gases_given_off_less_taken_up": {"PF3(g)": 0.87, "SiH3Cl(g)": 0.07}, "left_after_its_purge": {"SiCl*": 9.8, "Ru(PF3)2*": 2.1}, "change_in_solids": {"Ru(s)": 0.1}}, {"dose": "SiH3Cl", "gases_given_off_less_taken_up": {"SiH3Cl(g)": -0.084}, "left_after_its_purge": {"SiCl*": 9.9, "Ru(PF3)2*": 1.9}}]}, "simulated_window_up_to_400_°C": {"rev-vdW-DF2": "none", "r²SCAN+rVV10": "none", "optB88-vdW": "none", "RPBE": "none", "agreement": "No functional has one.", "rev-vdW-DF2, if every adsorbate crowds every other": "none", "rev-vdW-DF2, if a metal atom can join or leave the film with one halogen, as at a kink": "none"}}